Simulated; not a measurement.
{"formula": "Pd2HfGa", "space_group": "Fm-3m", "property": "relaxed structure and ground state", "method": {"name": "vdW-DF-cx", "program": "VASP 6.6.1", "in_general": "The crystal is relaxed with density functional theory in VASP, a plane-wave PAW code, using vdW-DF-cx, a nonlocal van der Waals functional, with spin. DFT starts from a learned potential's guess (PET-MAD or PET-OMat) where that lies near the starting structure, and from the starting structure too where the guess goes far. A few collinear magnetic orders are tried wherever a moment survives, and the relaxation keeps the starting symmetry unless such an order lowers it. All this is at 0 K, for perfectly ordered crystals, without zero-point energy, spin–orbit coupling or a Hubbard U. VASP gives the energies, forces and stresses, and our own optimiser moves the atoms and the cell, with the stress corrected for the finite cutoff."}, "structure": {"cell": {"a": 6.349}, "sites": [["Pd", "8c", 0.25, 0.25, 0.25], ["Hf", "4a", 0, 0, 0], ["Ga", "4b", 0.5, 0.5, 0.5]], "relaxed_in": "vdW-DF-cx", "starting_structure": "a calculated one from the Alexandria database", "before_relaxation": {"space_group": "Fm-3m", "cell": {"a": 6.421}, "sites": [["Pd", "8c", 0.25, 0.25, 0.25], ["Hf", "4a", 0, 0, 0], ["Ga", "4b", 0.5, 0.5, 0.5]]}}, "values": {"volume_Å3_per_atom": 16.0, "density_g_per_cm3": 11.97, "formation_energy_eV_per_atom": -0.748, "band_gap_eV": 0.0, "magnetic_order": "none"}, "notes_on_the_results": {"notes": ["Relaxed Pd₂HfGa: space group Fm-3m, 4 atoms in the primitive cell, 16.00 Å³ per atom, 11.97 g/cm³", "Neighbours: Pd has 4 Ga at 2.75 Å, 4 Hf at 2.75 Å and 6 Pd at 3.17 Å. Hf has 8 Pd at 2.75 Å and 6 Ga at 3.17 Å. Ga has 8 Pd at 2.75 Å and 6 Hf at 3.17 Å.", "Formation energy: −0.748 eV per atom, from fcc Pd (space group Fm-3m), hcp Hf (space group P6_3/mmc) and α-Ga (space group Cmce).", "Magnetism: no moments. No lower state came from starting with parallel spins.", "Band gap (vdW-DF-cx): none, so it is a metal. The density of states at the Fermi level, averaged over about 0.1 eV, is 0.57 per eV per atom."]}, "run_times": {"this_calculation": ["The learned potential PET-MAD, first guess at the structure, which DFT may not use (4 atoms): 13 s on 4 vCPUs (Intel Xeon).", "VASP, vdW-DF-cx single point, 3 runs (4 atoms, light settings): from 18 s (7×7×7 k-mesh) to 43 s (4×4×4 k-mesh, spin-polarised) on 16 vCPUs, summing to 98 s.", "The learned potential PET-OMat, finite-difference Hessian to precondition DFT's relaxation, 2 runs (4 atoms): 8 to 9 s each on 4 vCPUs (Intel Xeon).", "VASP, vdW-DF-cx relaxation, 2 runs (4 atoms, 3 steps): 58 s (7×7×7 k-mesh) and 2.4 min (12×12×12 k-mesh) on 16 vCPUs (AMD EPYC).", "VASP, vdW-DF-cx single point with band energies (4 atoms, 9×9×9 k-mesh, bands at 72 k-points): 63 s on 16 vCPUs (AMD EPYC).", "Together these used 98 vCPU-minutes."]}}